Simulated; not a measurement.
{"material": "amorphous Al₁O₀.₆N₀.₆ on monolayer MoS₂", "family": "amorphous insulators on monolayer channels", "design": {"channel": "MoS2", "host": "Al", "guest": "Al", "share": 0.1, "nitrogen": 0.5}, "what": "one periodic stack of amorphous Al₁O₀.₆N₀.₆ and monolayer MoS₂, with two interfaces", "formula": "Al69Mo12H8N43O43S24", "method": "A stack is periodic, with one perfect trigonal prismatic sheet of 12 formula units between the two faces of a film of the insulator. The film was melted and quenched alone by the learned potential PET-MAD, with every mass set to 25 u, and four hydrogens on each face, which extra anions balance (two H₂O in an oxide). Restraints kept it within 21 Å, the anions apart, and each hydrogen on an anion near its face. That potential, with D3's dispersion, laid the sheet on the film and set the stack's height. Then r²SCAN+rVV10 relaxed its atoms for up to about eight steps at Γ, and r²SCAN at one other k-point lined up the sheet and the film's middle by the potentials at their atoms. The insulator's edges are medians over 6 cells of the glass alone, which PET-MAD quenched and r²SCAN relaxed. They are from PBE0 with 1/ε∞ of exact exchange, in one snapshot of PET-MAD's zero-point and 300 K vibrations. The sheet is cut from the 2H crystal, as r²SCAN+rVV10 relaxes that. Its edges are the free sheet's in HSE06, each moved as spin–orbit coupling moves r²SCAN's. The code is our DFT code, but for the crystal, the spin–orbit shifts and the glass's ε∞, which are VASP's.", "check_against_measurements": {"summary": "This method failed its check, against 20 barriers for holes by photoemission on MoS₂ and WS₂ of one or more layers. A change of insulator was 1.31 eV off (root mean square), where 0.5 was allowed and predicting no change gives 1.28. The values were 1.0 eV off, and the worst, one each of TiO₂ and ZnO, 2.5 eV. Three changes of channel on silica were 0.95 eV off, against 0.57. Six conduction edges by internal photoemission were from 0.4 eV too low to 1.4 eV too high. These figures are from before hydrogen was tethered to the anions in the melt. The channel's gap, which the barrier for electrons subtracts, is unchecked, as are the density, the permittivity and the bonds.", "properties": {}}, "caveats": ["The barriers rest on the dipoles of the film's faces, which the potential and the assumed amount of hydrogen set, and the standard errors leave that out. The potential feels no long-range field, and nothing keeps a film unpolarised. So a stack's barriers are for the film's middle, between faces whose own can differ by 2 eV. An insulator that is grown on a sheet may meet it quite differently, and its screening of the sheet's gap isn't included.", "A stack has a gap if r²SCAN gives it over 0.3 eV at its one k-point. The others are averaged in, and the mean is unsound if they are the majority.", "By our own rule, a cell is partly crystallised if its cations' strongest Bragg peak is over half a perfect crystal's. Glassy ones have 0.15 to 0.4 of it, and some lie between.", "The hybrid's gaps of these glasses can miss those of real films by about 2 eV either way. Silica's is 9.9 eV against a measured 8.9 (Afanas'ev and Stesmans, 2000).", "The quick quench leaves defects in some films, such as molecules of water, or silicon with under four anions."], "against_photoemission": "This very pair wasn't compared. In the check's Al₂O₃ on monolayer MoS₂, the insulator's conduction edge over the channel's valence edge is 0.31 eV above one group's measured value, and the barrier for holes is 0.61 eV below one group's measured value. In the check's Al₂O₃ on multilayer MoS₂, the barrier for holes is within 0.1 eV of the median of 2 series of measurements (whose values span 0.0 eV). Nitrogen moves the valence edge, and this design may miss by another amount.", "this_stack": {"electron_barrier_ev": 2.189, "hole_barrier_ev": 0.42, "r2scan_gap_at_one_k_point_ev": 1.015}, "mean_of_all_stacks": {"electron_barrier_ev": 1.846, "hole_barrier_ev": 0.762, "percent_with_a_gap": 87.5}, "partly_crystallised": false, "strongest_bragg_peak_of_the_cations": 0.173, "closest_pair_across_without_hydrogen": {"atoms": "S–O", "angstrom": 2.74}, "hydrogens_on_no_anion": 0, "oxygens_with_two_or_more_hydrogens": 0, "quench_ps": 13.8, "structure_from_learned_potential": {"lattice_angstrom": [[11.0, 0.0, 0.0], [-5.5, 9.526, 0.0], [0.0, 0.0, 26.371]], "sites_fractional": [["Mo", 0.1347, 0.6399, 0.046], ["S", 0.8018, 0.3079, 0.9858], ["S", 0.803, 0.3084, 0.1039], ["Mo", 0.3025, 0.9742, 0.0455], ["S", 0.9702, 0.6409, 0.9863], ["S", 0.9686, 0.6418, 0.1041], ["Mo", 0.1356, 0.1407, 0.0443], ["S", 0.8033, 0.807, 0.9855], ["S", 0.8035, 0.8089, 0.1033], ["Mo", 0.3036, 0.4749, 0.0447], ["S", 0.9681, 0.1404, 0.9852], ["S", 0.9666, 0.1395, 0.1024], ["Mo", 0.4706, 0.8074, 0.0457], ["S", 0.1355, 0.4752, 0.9861], ["S", 0.1356, 0.4726, 0.104], ["Mo", 0.4712, 0.3096, 0.0447], ["S", 0.1363, 0.9738, 0.9857], ["S", 0.1355, 0.9756, 0.1039], ["Mo", 0.6371, 0.6412, 0.0447], ["S", 0.3037, 0.3084, 0.9856], ["S", 0.3036, 0.3079, 0.1029], ["Mo", 0.8015, 0.9734, 0.044], ["S", 0.4706, 0.6419, 0.986], ["S", 0.4707, 0.6406, 0.1041], ["Mo", 0.6372, 0.1415, 0.0451], ["S", 0.3015, 0.8035, 0.9882], ["S", 0.3029, 0.8077, 0.1048], ["Mo", 0.8027, 0.4747, 0.0449], ["S", 0.4714, 0.1433, 0.9869], ["S", 0.4705, 0.1422, 0.1035], ["Mo", 0.9698, 0.8078, 0.0447], ["S", 0.6373, 0.4752, 0.9856], ["S", 0.6368, 0.4755, 0.1038], ["Mo", 0.9681, 0.307, 0.0445], ["S", 0.6343, 0.974, 0.9859], ["S", 0.6379, 0.9754, 0.104], ["N", 0.7257, 0.2733, 0.745], ["N", 0.7073, 0.6777, 0.3466], ["Al", 0.1802, 0.5977, 0.4706], ["N", 0.1322, 0.9509, 0.5186], ["N", 0.3767, 0.9226, 0.8047], ["N", 0.0132, 0.7765, 0.2934], ["Al", 0.7687, 0.3382, 0.5991], ["Al", 0.1597, 0.0299, 0.5839], ["Al", 0.3745, 0.3858, 0.7286], ["O", 0.1984, 0.9953, 0.2319], ["Al", 0.9008, 0.5896, 0.8221], ["Al", 0.2581, 0.2761, 0.8363], ["N", 0.8493, 0.9387, 0.4698], ["N", 0.1199, 0.9429, 0.7508], ["N", 0.9575, 0.0099, 0.3452], ["Al", 0.7953, 0.2832, 0.2938], ["Al", 0.2337, 0.1644, 0.2233], ["N", 0.2142, 0.7534, 0.6989], ["N", 0.0644, 0.7702, 0.848], ["O", 0.2283, 0.9011, 0.4241], ["Al", 0.2464, 0.4233, 0.5304], ["Al", 0.2076, 0.9286, 0.2894], ["Al", 0.4806, 0.2487, 0.5445], ["O", 0.3208, 0.4444, 0.4679], ["N", 0.0873, 0.2395, 0.5181], ["O", 0.9762, 0.9968, 0.5767], ["N", 0.6224, 0.7604, 0.5482], ["N", 0.6132, 0.1999, 0.5633], ["O", 0.6306, 0.356, 0.3854], ["N", 0.4494, 0.1975, 0.4759], ["N", 0.294, 0.0979, 0.3336], ["Al", 0.256, 0.7977, 0.8552], ["O", 0.4284, 0.0807, 0.6973], ["Al", 0.0268, 0.3953, 0.3796], ["O", 0.9873, 0.2271, 0.6249], ["Al", 0.8992, 0.648, 0.6229], ["O", 0.8323, 0.4559, 0.2872], ["Al", 0.6873, 0.2263, 0.3961], ["O", 0.3485, 0.9586, 0.8947], ["N", 0.8978, 0.4273, 0.8423], ["N", 0.4549, 0.3421, 0.6727], ["Al", 0.1118, 0.0981, 0.7262], ["Al", 0.4056, 0.5761, 0.4146], ["Al", 0.3987, 0.0854, 0.8424], ["Al", 0.912, 0.4179, 0.4848], ["Al", 0.0518, 0.2378, 0.2444], ["O", 0.0231, 0.4295, 0.7228], ["N", 0.9366, 0.7894, 0.4046], ["N", 0.794, 0.462, 0.6537], ["Al", 0.8655, 0.4357, 0.7179], ["Al", 0.586, 0.7502, 0.3404], ["Al", 0.8602, 0.0938, 0.6642], ["O", 0.1262, 0.2995, 0.8784], ["N", 0.8404, 0.2495, 0.3604], ["O", 0.7071, 0.0427, 0.8113], ["Al", 0.6093, 0.1218, 0.7076], ["N", 0.6586, 0.5584, 0.4659], ["O", 0.2077, 0.2654, 0.2805], ["Al", 0.3452, 0.9891, 0.3743], ["Al", 0.7037, 0.9258, 0.5077], ["Al", 0.5386, 0.9014, 0.7938], ["O", 0.7677, 0.8288, 0.7571], ["Al", 0.7874, 0.7916, 0.6923], ["Al", 0.0539, 0.7721, 0.7205], ["N", 0.4286, 0.8759, 0.6004], ["Al", 0.8978, 0.8109, 0.337], ["Al", 0.7888, 0.2557, 0.8067], ["O", 0.7344, 0.5915, 0.8302], ["Al", 0.4238, 0.3756, 0.6085], ["O", 0.2966, 0.4173, 0.5943], ["Al", 0.0899, 0.3229, 0.7552], ["Al", 0.5596, 0.4233, 0.824], ["N", 0.5278, 0.0348, 0.3931], ["O", 0.3318, 0.6972, 0.4309], ["N", 0.9495, 0.1161, 0.7248], ["O", 0.5373, 0.2543, 0.8351], ["N", 0.545, 0.9412, 0.4946], ["Al", 0.2502, 0.0487, 0.4653], ["O", 0.5925, 0.1713, 0.2959], ["O", 0.7683, 0.0617, 0.5583], ["Al", 0.3286, 0.4166, 0.3284], ["O", 0.4818, 0.3937, 0.3032], ["O", 0.9538, 0.989, 0.8321], ["Al", 0.0498, 0.4013, 0.8453], ["Al", 0.6638, 0.6098, 0.5319], ["Al", 0.3516, 0.9166, 0.7332], ["Al", 0.6003, 0.0382, 0.5931], ["Al", 0.6111, 0.4864, 0.3492], ["Al", 0.587, 0.1319, 0.4936], ["Al", 0.5376, 0.3819, 0.4406], ["Al", 0.1521, 0.1528, 0.3551], ["O", 0.7416, 0.2693, 0.4623], ["O", 0.6665, 0.6365, 0.6636], ["O", 0.7887, 0.913, 0.6482], ["O", 0.1833, 0.1778, 0.6662], ["O", 0.1409, 0.5005, 0.6335], ["Al", 0.1793, 0.5674, 0.695], ["Al", 0.0576, 0.7237, 0.4164], ["N", 0.8876, 0.1993, 0.2659], ["N", 0.054, 0.4116, 0.4488], ["N", 0.0814, 0.6001, 0.3643], ["Al", 0.536, 0.9908, 0.3208], ["Al", 0.9419, 0.2218, 0.5594], ["O", 0.4613, 0.4499, 0.3924], ["N", 0.3892, 0.6105, 0.3379], ["O", 0.2566, 0.4481, 0.7019], ["Al", 0.0983, 0.5513, 0.5767], ["O", 0.28, 0.6588, 0.8711], ["O", 0.5179, 0.728, 0.8077], ["Al", 0.9931, 0.5968, 0.303], ["N", 0.4298, 0.241, 0.2219], ["Al", 0.0191, 0.0426, 0.509], ["Al", 0.0954, 0.9459, 0.8186], ["Al", 0.1662, 0.3442, 0.6436], ["O", 0.1152, 0.1966, 0.192], ["Al", 0.2511, 0.8265, 0.6271], ["Al", 0.8589, 0.0395, 0.7852], ["Al", 0.0201, 0.7522, 0.5318], ["Al", 0.4952, 0.869, 0.4311], ["N", 0.8402, 0.7007, 0.5647], ["N", 0.0794, 0.7015, 0.593], ["Al", 0.3382, 0.1462, 0.6567], ["N", 0.0265, 0.6324, 0.4795], ["N", 0.2198, 0.2543, 0.7677], ["Al", 0.3583, 0.5762, 0.8367], ["N", 0.3336, 0.8718, 0.3179], ["O", 0.9351, 0.7696, 0.6744], ["Al", 0.4561, 0.2216, 0.2933], ["N", 0.3353, 0.1896, 0.5864], ["O", 0.7078, 0.1254, 0.6507], ["Al", 0.8014, 0.8436, 0.5871], ["N", 0.1667, 0.3331, 0.3713], ["Al", 0.6461, 0.6698, 0.7891], ["O", 0.1462, 0.5993, 0.2706], ["O", 0.1924, 0.4772, 0.8006], ["N", 0.9227, 0.3868, 0.5555], ["N", 0.2574, 0.6005, 0.5342], ["O", 0.2107, 0.9631, 0.6365], ["O", 0.576, 0.7546, 0.4149], ["O", 0.9295, 0.6067, 0.7528], ["O", 0.2415, 0.1009, 0.8477], ["O", 0.5536, 0.4374, 0.5607], ["Al", 0.7436, 0.7133, 0.4255], ["O", 0.952, 0.2395, 0.8064], ["N", 0.5576, 0.4953, 0.7563], ["Al", 0.9654, 0.9702, 0.4155], ["N", 0.4147, 0.4454, 0.8505], ["N", 0.6572, 0.9278, 0.318], ["N", 0.1432, 0.1178, 0.4319], ["Al", 0.4428, 0.7645, 0.5515], ["O", 0.5348, 0.9419, 0.7287], ["Al", 0.2611, 0.6772, 0.3292], ["Al", 0.1468, 0.2974, 0.4452], ["Al", 0.8384, 0.0801, 0.3237], ["Al", 0.6316, 0.4776, 0.6905], ["H", 0.4941, 0.343, 0.2122], ["H", 0.1769, 0.629, 0.2364], ["H", 0.9873, 0.7856, 0.2568], ["H", 0.4503, 0.1816, 0.1977], ["H", 0.9709, 0.0434, 0.8629], ["H", 0.1704, 0.3295, 0.9113], ["H", 0.3212, 0.9738, 0.9278], ["H", 0.0347, 0.7677, 0.8851]]}, "structure_after_r2scan": {"lattice_angstrom": [[11.0, 0.0, 0.0], [-5.5, 9.526, 0.0], [0.0, 0.0, 26.371]], "sites_fractional": [["Mo", 0.1157, 0.6167, 0.045], ["S", 0.7827, 0.2837, 0.9846], ["S", 0.7841, 0.2842, 0.1035], ["Mo", 0.2828, 0.9507, 0.0449], ["S", 0.9503, 0.6171, 0.985], ["S", 0.9488, 0.6174, 0.1037], ["Mo", 0.1159, 0.1175, 0.0437], ["S", 0.7832, 0.783, 0.9841], ["S", 0.7829, 0.7844, 0.1028], ["Mo", 0.2836, 0.4512, 0.0439], ["S", 0.9488, 0.1166, 0.9839], ["S", 0.9471, 0.1151, 0.1019], ["Mo", 0.4496, 0.7835, 0.0445], ["S", 0.1161, 0.4519, 0.9851], ["S", 0.1158, 0.4486, 0.1036], ["Mo", 0.4513, 0.2863, 0.0443], ["S", 0.1167, 0.9505, 0.9848], ["S", 0.1153, 0.9516, 0.1034], ["Mo", 0.6165, 0.6172, 0.0437], ["S", 0.2845, 0.2847, 0.9847], ["S", 0.2834, 0.2843, 0.1026], ["Mo", 0.7819, 0.9497, 0.043], ["S", 0.4499, 0.6178, 0.9845], ["S", 0.4502, 0.6169, 0.1033], ["Mo", 0.6179, 0.1174, 0.0445], ["S", 0.2813, 0.7819, 0.9865], ["S", 0.283, 0.7838, 0.1043], ["Mo", 0.7831, 0.4505, 0.0441], ["S", 0.4525, 0.1209, 0.9868], ["S", 0.4509, 0.118, 0.1035], ["Mo", 0.9497, 0.7839, 0.044], ["S", 0.6171, 0.451, 0.9843], ["S", 0.6175, 0.4521, 0.1035], ["Mo", 0.9491, 0.2831, 0.0436], ["S", 0.6144, 0.95, 0.9844], ["S", 0.6174, 0.9502, 0.1034], ["N", 0.7306, 0.2779, 0.7462], ["N", 0.7114, 0.681, 0.3459], ["Al", 0.1871, 0.6033, 0.4703], ["N", 0.138, 0.957, 0.519], ["N", 0.3802, 0.9255, 0.805], ["N", 0.0185, 0.7843, 0.293], ["Al", 0.7745, 0.3465, 0.5988], ["Al", 0.1663, 0.0354, 0.5845], ["Al", 0.3781, 0.3895, 0.7297], ["O", 0.2114, 0.0077, 0.2318], ["Al", 0.9022, 0.5911, 0.823], ["Al", 0.2607, 0.278, 0.8375], ["N", 0.8575, 0.953, 0.4716], ["N", 0.1209, 0.9463, 0.7526], ["N", 0.9624, 0.0156, 0.3462], ["Al", 0.7987, 0.2884, 0.292], ["Al", 0.2379, 0.1739, 0.2212], ["N", 0.2188, 0.758, 0.6996], ["N", 0.067, 0.7718, 0.8488], ["O", 0.2319, 0.9085, 0.4234], ["Al", 0.2542, 0.4306, 0.5311], ["Al", 0.2119, 0.9359, 0.2891], ["Al", 0.4862, 0.2544, 0.5451], ["O", 0.3235, 0.451, 0.4676], ["N", 0.0943, 0.2487, 0.5186], ["O", 0.9842, 0.0044, 0.5772], ["N", 0.6288, 0.7668, 0.5485], ["N", 0.6192, 0.2058, 0.5635], ["O", 0.6361, 0.3611, 0.3846], ["N", 0.4557, 0.2029, 0.4762], ["N", 0.2955, 0.1049, 0.3336], ["Al", 0.2584, 0.7993, 0.8551], ["O", 0.4339, 0.0851, 0.6981], ["Al", 0.0306, 0.4, 0.3783], ["O", 0.9923, 0.2333, 0.6253], ["Al", 0.9057, 0.6544, 0.6237], ["O", 0.8413, 0.4619, 0.284], ["Al", 0.6929, 0.2318, 0.3956], ["O", 0.3479, 0.9591, 0.8951], ["N", 0.9, 0.429, 0.8438], ["N", 0.4596, 0.3471, 0.6738], ["Al", 0.1161, 0.1022, 0.727], ["Al", 0.4084, 0.5773, 0.4131], ["Al", 0.3988, 0.0867, 0.8424], ["Al", 0.9182, 0.4247, 0.4843], ["Al", 0.0482, 0.2377, 0.2397], ["O", 0.0274, 0.4343, 0.7234], ["N", 0.9382, 0.7939, 0.4051], ["N", 0.7998, 0.4679, 0.6542], ["Al", 0.8692, 0.4396, 0.7185], ["Al", 0.5904, 0.7546, 0.3397], ["Al", 0.8655, 0.0991, 0.6644], ["O", 0.1255, 0.2997, 0.8793], ["N", 0.8448, 0.2546, 0.3587], ["O", 0.7116, 0.0471, 0.8128], ["Al", 0.615, 0.127, 0.7087], ["N", 0.6703, 0.5628, 0.4675], ["O", 0.2189, 0.2972, 0.2694], ["Al", 0.3507, 0.9963, 0.3741], ["Al", 0.7096, 0.9333, 0.5086], ["Al", 0.5435, 0.905, 0.795], ["O", 0.7716, 0.8339, 0.7579], ["Al", 0.7926, 0.7978, 0.6928], ["Al", 0.0582, 0.7769, 0.7218], ["N", 0.4339, 0.8822, 0.6006], ["Al", 0.902, 0.817, 0.3373], ["Al", 0.7932, 0.2579, 0.8075], ["O", 0.7374, 0.5961, 0.8315], ["Al", 0.4297, 0.381, 0.6093], ["O", 0.3025, 0.423, 0.595], ["Al", 0.0947, 0.3277, 0.7555], ["Al", 0.5613, 0.4274, 0.8253], ["N", 0.5335, 0.0404, 0.3921], ["O", 0.3379, 0.7021, 0.4299], ["N", 0.9541, 0.1204, 0.7253], ["O", 0.5356, 0.2569, 0.8368], ["N", 0.5509, 0.9468, 0.494], ["Al", 0.2561, 0.0542, 0.4662], ["O", 0.5944, 0.1773, 0.2947], ["O", 0.7733, 0.0687, 0.5592], ["Al", 0.3223, 0.422, 0.3214], ["O", 0.4795, 0.3977, 0.3038], ["O", 0.9563, 0.9937, 0.8332], ["Al", 0.0517, 0.4027, 0.8456], ["Al", 0.6712, 0.6161, 0.5329], ["Al", 0.3585, 0.9199, 0.7333], ["Al", 0.606, 0.0445, 0.5946], ["Al", 0.6088, 0.4892, 0.3497], ["Al", 0.5938, 0.1379, 0.4941], ["Al", 0.5474, 0.3882, 0.4416], ["Al", 0.1572, 0.1548, 0.3607], ["O", 0.7473, 0.2756, 0.4617], ["O", 0.67, 0.6422, 0.6654], ["O", 0.7945, 0.9186, 0.6483], ["O", 0.1883, 0.1831, 0.6672], ["O", 0.1469, 0.5063, 0.6337], ["Al", 0.1836, 0.5716, 0.6954], ["Al", 0.0613, 0.7291, 0.4165], ["N", 0.8869, 0.2004, 0.2638], ["N", 0.0588, 0.417, 0.4474], ["N", 0.0852, 0.6064, 0.3635], ["Al", 0.541, 0.9976, 0.3202], ["Al", 0.9472, 0.2286, 0.5599], ["O", 0.4723, 0.458, 0.3953], ["N", 0.3929, 0.6153, 0.3368], ["O", 0.2599, 0.4517, 0.7031], ["Al", 0.1043, 0.5576, 0.5772], ["O", 0.287, 0.6647, 0.8729], ["O", 0.5221, 0.7311, 0.8089], ["Al", 0.9988, 0.6035, 0.3018], ["N", 0.4355, 0.2536, 0.2208], ["Al", 0.0268, 0.0521, 0.5097], ["Al", 0.0951, 0.9472, 0.82], ["Al", 0.1714, 0.3483, 0.6442], ["O", 0.1, 0.1747, 0.1897], ["Al", 0.2566, 0.832, 0.6275], ["Al", 0.862, 0.0423, 0.7855], ["Al", 0.0261, 0.7585, 0.5322], ["Al", 0.5024, 0.8739, 0.4304], ["N", 0.8472, 0.7079, 0.5656], ["N", 0.0852, 0.7077, 0.5934], ["Al", 0.3435, 0.1516, 0.6575], ["N", 0.0327, 0.638, 0.4794], ["N", 0.2237, 0.2583, 0.7689], ["Al", 0.362, 0.58, 0.8378], ["N", 0.3384, 0.8805, 0.3175], ["O", 0.9398, 0.7743, 0.6755], ["Al", 0.4577, 0.2275, 0.2926], ["N", 0.3415, 0.1955, 0.587], ["O", 0.7127, 0.1297, 0.652], ["Al", 0.8091, 0.8513, 0.5871], ["N", 0.1722, 0.3358, 0.3693], ["Al", 0.6506, 0.6744, 0.7897], ["O", 0.1539, 0.6089, 0.2701], ["O", 0.1958, 0.4817, 0.8019], ["N", 0.9285, 0.3939, 0.5553], ["N", 0.2632, 0.6069, 0.5342], ["O", 0.2164, 0.9684, 0.6372], ["O", 0.5828, 0.7578, 0.414], ["O", 0.9332, 0.6101, 0.754], ["O", 0.2413, 0.1015, 0.8493], ["O", 0.5603, 0.4433, 0.5616], ["Al", 0.7431, 0.7102, 0.4239], ["O", 0.9565, 0.2436, 0.8065], ["N", 0.5603, 0.4989, 0.7579], ["Al", 0.966, 0.9733, 0.4171], ["N", 0.4157, 0.4477, 0.8528], ["N", 0.661, 0.9324, 0.3173], ["N", 0.1462, 0.123, 0.4337], ["Al", 0.4482, 0.7708, 0.5517], ["O", 0.5407, 0.9461, 0.73], ["Al", 0.2665, 0.6856, 0.3293], ["Al", 0.1499, 0.3038, 0.4459], ["Al", 0.8432, 0.0854, 0.323], ["Al", 0.635, 0.4835, 0.6919], ["H", 0.5011, 0.3569, 0.2131], ["H", 0.1866, 0.6388, 0.2361], ["H", 0.9897, 0.7934, 0.2568], ["H", 0.4601, 0.1965, 0.197], ["H", 0.9773, 0.0534, 0.8628], ["H", 0.1751, 0.335, 0.911], ["H", 0.3063, 0.9738, 0.925], ["H", 0.0377, 0.7678, 0.8861]]}, "definitions": "The barrier for holes is the channel's valence edge less the insulator's, and that for electrons is the insulator's conduction edge less the channel's. By our own rule, the glass's valence edge passes over one filled level for every 20 anions, which in oxides usually puts it 0.2 to 0.7 eV under the highest, and with nitrogen can put it further. Its conduction edge passes over up to as many empty levels that are spread over fewer than ten atoms.", "run_times": ["r²SCAN and HSE06 on the channel in our DFT code, 2 runs (3 to 12 atoms): 8 to 30 s each on 16 vCPUs (AMD EPYC, Intel Xeon).", "melt, quench and vibrations of the glass with PET-MAD, 6 runs (132 atoms): 2,852 to 2,933 s each on 4 vCPUs (AMD EPYC).", "r²SCAN relaxation of the glass in our DFT code, 6 runs (132 atoms): 133 to 817 s each on 16 vCPUs (AMD EPYC, Intel Xeon).", "levels of the glass in our DFT code, once with HSE06 and twice with dielectric-dependent PBE0, 6 runs (132 atoms): 118 to 254 s each on 16 vCPUs (AMD EPYC, Intel Xeon).", "melt and quench of the film with PET-MAD, 16 runs (163 atoms): 1,127 to 2,850 s each on 4 vCPUs (AMD EPYC, Intel Xeon).", "relaxation of the sheet on the film with PET-MAD and D3, 16 runs (199 atoms): 356 to 459 s each on 4 vCPUs (Intel Xeon).", "r²SCAN+rVV10 relaxation of the stack in our DFT code, 16 runs (199 atoms): 49 to 370 s each on 16 vCPUs (AMD EPYC, Intel Xeon)."]}